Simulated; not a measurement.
{"material": "amorphous Si₉₀N₁₀ at 2.335 g/cm³", "family": "covalent amorphous films", "design": {"base": "Si", "second": "N", "second_percent": 10, "third": null, "third_percent": 0, "fourth": null, "fourth_percent": 0, "packing": 97}, "nominal_atomic_percent": {"N": 10.0, "Si": 90.0}, "method": "One cell of this glass, which learned potentials quenched from the melt and DFT then relaxed. One cell's values scatter about the glass's. Springs hindered gas molecules from forming while it was hot, and where there is Si they also hinder any O from bonding to C or H. The density is an input. So fast a quench leaves far more dangling bonds than a real film has, and the composition may really crystallise or unmix. VASP then calculated the cells in r²SCAN+rVV10 at one k-point, without spin. A cell counts as relaxed if no force is over 0.15 eV/Å. A learned potential proposes how the ions follow a strain or a field, and directions in which it slides are pinned. That can leave one cell's modulus a fifth too high. The moduli are Voigt's averages, an upper bound. Neighbours are counted within 0.4 Å of the sum of their covalent radii but not across four-membered rings, and their means are over the atoms other than hydrogen. The mean bond length averages each kind of bond's median, and leaves out bonds to hydrogen. The formation energy is from the elements' crystals and molecules, whose runs had their own cutoff and k-meshes, with no correction. The electrons' responses are plain r²SCAN's. The spectrum is of independent electrons on a finer mesh, with the empty bands raised by HSE06's shift. The index is at 633 nm, from ε∞ in a finite field, with that spectrum's dispersion. A defect's absorption can pull a cell's index below √ε∞.", "check_against_measurements": {"summary": "Against measurements on deposited films, at their measured densities, this method's mean error, and its root-mean-square error in a change, were: Young's modulus 15% high and 31% (9 cases, and 4 with no value); index 31% high and 76% (10 cases, and 7 with no value); dielectric constant κ 4% low and 23% (13 cases, and 1 with no value). Over amorphous materials of all sorts, they were 1% high and 2% for 50 bond lengths, and 1% high and 13% for 53 coordination numbers. The index did no better than predicting no change. No formation energy or thermal conductivity was compared.", "properties": {"Young's modulus": {"bar": "missed, with an error in a change of 31%, against a bar of 22% and 143% for predicting no change", "least_change_taken_as_resolved": "37%"}, "dielectric constant κ": {"bar": "missed, with an error in a change of 23%, against a bar of 15% and 40% for predicting no change", "least_change_taken_as_resolved": "27%"}, "mean bond length": {"bar": "missed, with an error in a change of 2.7% among films, against a bar of 2% and 22% for predicting no change", "least_change_taken_as_resolved": "4%"}, "mean coordination number": {"bar": "missed, with an error in a change of 13% (15% among films), against a bar of 10% and 69% for predicting no change", "least_change_taken_as_resolved": "17%"}}, "failed": {"refractive index": "an error in a change of 76%, against a bar of 3.5% and 18% for predicting no change"}}, "atoms_in_the_cell": {"N": 10, "Si": 90}, "density_g_per_cm3": 2.335, "youngs_modulus_gpa": 115.827, "mean_coordination": 3.86, "mean_bond_length_angstrom": 2.268, "formation_energy_ev_per_atom": 0.09, "pressure_gpa": -0.415, "bulk_modulus_gpa": 81.617, "shear_modulus_gpa": 45.836, "failures": [], "structure_from_the_learned_potential": {"cubic_cell_side_angstrom": 12.379, "positions_angstrom": {"N": [[0.388, 10.325, 3.663], [4.396, 0.321, 3.59], [10.186, 3.281, 6.839], [3.118, 10.404, 4.674], [8.317, 6.561, 10.29], [0.857, 4.696, 3.002], [11.955, 9.092, 8.199], [0.551, 7.445, 3.308], [10.558, 11.607, 2.573], [0.871, 9.075, 5.706]], "Si": [[5.414, 6.392, 7.259], [6.566, 4.691, 8.47], [1.821, 1.865, 12.103], [5.254, 11.791, 9.055], [1.067, 8.625, 7.352], [3.519, 10.327, 1.444], [0.873, 4.521, 6.24], [10.164, 3.979, 10.144], [5.626, 4.536, 10.831], [9.837, 11.285, 4.158], [9.539, 10.682, 11.858], [6.461, 8.34, 12.359], [0.752, 0.362, 5.716], [1.439, 10.584, 5.033], [8.465, 7.771, 5.871], [4.483, 4.743, 0.837], [9.39, 8.023, 2.263], [0.347, 8.709, 0.065], [10.403, 8.589, 0.127], [6.062, 2.604, 7.441], [5.092, 12.147, 2.034], [3.29, 1.685, 3.315], [0.54, 2.068, 8.771], [10.744, 0.223, 5.805], [6.726, 1.217, 9.235], [4.737, 8.272, 8.517], [1.824, 12.002, 11.283], [2.964, 9.84, 8.193], [9.289, 7.988, 10.477], [3.757, 3.053, 6.817], [10.589, 2.544, 8.349], [7.222, 2.159, 5.372], [1.343, 6.28, 7.592], [6.368, 10.472, 5.242], [0.957, 1.197, 3.544], [12.289, 3.225, 2.895], [10.912, 7.774, 8.731], [8.716, 5.421, 9.022], [5.835, 8.519, 3.941], [6.417, 3.935, 1.941], [7.71, 9.64, 10.86], [6.464, 9.82, 8.906], [6.592, 2.411, 11.234], [8.309, 4.85, 0.838], [7.229, 8.924, 2.098], [7.202, 6.204, 11.599], [4.31, 11.625, 5.03], [3.46, 4.967, 10.009], [1.056, 6.396, 0.252], [9.504, 11.389, 7.44], [9.951, 8.889, 4.349], [8.756, 3.101, 11.774], [12.141, 2.713, 0.608], [3.522, 7.331, 10.35], [3.443, 5.214, 7.698], [12.289, 8.742, 4.267], [12.196, 4.622, 11.354], [7.64, 12.205, 4.345], [9.932, 5.706, 2.346], [2.043, 5.047, 4.27], [4.162, 8.707, 12.186], [10.281, 3.943, 3.924], [9.561, 2.32, 5.52], [9.064, 0.766, 8.91], [3.591, 10.689, 10.39], [12.368, 6.09, 2.341], [3.68, 11.964, 7.326], [6.482, 6.548, 5.139], [7.771, 9.775, 6.995], [1.259, 10.753, 0.779], [9.369, 12.034, 1.352], [1.283, 7.884, 10.537], [10.933, 4.684, 6.081], [5.622, 1.817, 0.909], [10.399, 0.122, 10.723], [3.6, 9.176, 3.52], [7.276, 11.327, 2.222], [6.218, 4.135, 4.258], [1.617, 3.451, 10.398], [3.904, 3.576, 4.555], [11.501, 10.724, 8.358], [3.477, 2.637, 1.136], [2.341, 7.218, 3.353], [12.322, 11.576, 2.553], [0.07, 6.233, 9.532], [10.186, 1.52, 0.211], [0.118, 12.329, 9.735], [9.808, 6.457, 7.197], [3.233, 6.729, 1.149], [2.163, 1.393, 7.27]]}}, "structure_relaxed_by_dft": {"cubic_cell_side_angstrom": 12.379, "positions_angstrom": {"N": [[0.387, 10.321, 3.652], [4.406, 0.291, 3.497], [10.166, 3.307, 6.883], [3.105, 10.424, 4.619], [8.35, 6.562, 10.293], [0.835, 4.675, 3.025], [12.0, 9.146, 8.204], [0.524, 7.431, 3.362], [10.57, 11.596, 2.559], [0.867, 9.111, 5.707]], "Si": [[5.441, 6.419, 7.303], [6.633, 4.7, 8.446], [1.789, 1.833, 12.086], [5.282, 11.861, 8.992], [1.129, 8.683, 7.343], [3.539, 10.257, 1.383], [0.837, 4.593, 6.272], [10.197, 3.995, 10.2], [5.667, 4.565, 10.78], [9.862, 11.288, 4.153], [9.48, 10.648, 11.862], [6.465, 8.257, 0.035], [0.769, 0.375, 5.716], [1.44, 10.608, 5.014], [8.466, 7.772, 5.871], [4.399, 4.703, 0.862], [9.381, 8.007, 2.294], [0.305, 8.708, 0.009], [10.377, 8.57, 0.138], [6.069, 2.639, 7.39], [5.11, 12.085, 1.952], [3.306, 1.673, 3.276], [0.558, 2.134, 8.755], [10.759, 0.23, 5.789], [6.754, 1.273, 9.188], [4.731, 8.325, 8.528], [1.812, 11.987, 11.246], [3.011, 9.935, 8.147], [9.292, 8.014, 10.47], [3.756, 3.101, 6.82], [10.617, 2.566, 8.382], [7.238, 2.119, 5.322], [1.412, 6.35, 7.576], [6.332, 10.467, 5.27], [0.975, 1.174, 3.533], [12.287, 3.188, 2.914], [10.957, 7.8, 8.735], [8.773, 5.422, 9.026], [5.812, 8.515, 3.954], [6.392, 3.897, 1.898], [7.637, 9.617, 10.896], [6.46, 9.861, 8.93], [6.599, 2.432, 11.203], [8.313, 4.823, 0.856], [7.232, 8.904, 2.126], [7.244, 6.17, 11.604], [4.298, 11.649, 4.964], [3.46, 5.051, 10.054], [0.932, 6.359, 0.292], [9.487, 11.39, 7.43], [9.944, 8.905, 4.368], [8.769, 3.085, 11.794], [12.131, 2.7, 0.624], [3.505, 7.456, 10.387], [3.472, 5.251, 7.73], [12.272, 8.755, 4.284], [12.223, 4.588, 11.402], [7.645, 12.159, 4.343], [9.903, 5.675, 2.393], [2.019, 5.006, 4.305], [4.151, 8.442, 0.013], [10.293, 3.932, 3.953], [9.555, 2.331, 5.565], [9.072, 0.797, 8.893], [3.636, 10.786, 10.343], [12.331, 6.078, 2.396], [3.725, 12.011, 7.262], [6.478, 6.54, 5.157], [7.751, 9.754, 7.009], [1.274, 10.725, 0.752], [9.373, 12.012, 1.344], [1.226, 7.908, 10.48], [10.921, 4.707, 6.102], [5.63, 1.78, 0.859], [10.368, 0.085, 10.704], [3.574, 9.16, 3.493], [7.288, 11.304, 2.19], [6.203, 4.116, 4.22], [1.651, 3.485, 10.412], [3.899, 3.565, 4.542], [11.496, 10.761, 8.381], [3.468, 2.573, 1.089], [2.31, 7.193, 3.453], [12.337, 11.557, 2.531], [0.094, 6.207, 9.474], [10.189, 1.487, 0.21], [0.112, 0.009, 9.729], [9.838, 6.496, 7.205], [3.116, 6.604, 1.235], [2.18, 1.413, 7.27]]}}, "run_times": ["melt and quenches on learned NEPs in LAMMPS, and an anneal on PET-MAD-S 1.6, 6 runs (100 atoms): 4,105 to 5,860 s each on 4 vCPUs (AMD EPYC).", "r²SCAN+rVV10 relaxation in VASP, 6 runs (100 atoms): 435 to 1,562 s each on 16 vCPUs (AMD EPYC, Intel Xeon).", "r²SCAN response to a field in VASP (100 atoms): 1,707 s on 16 vCPUs (AMD EPYC).", "r²SCAN+rVV10 force constants in VASP (100 atoms): 844 s on 16 vCPUs (AMD EPYC).", "r²SCAN+rVV10 elastic constants in VASP, 6 runs (100 atoms): 801 to 1,387 s each on 16 vCPUs (AMD EPYC, Intel Xeon).", "HSE06 levels in VASP, 4 runs (100 atoms): 117 to 210 s each on 16 vCPUs (AMD EPYC, Intel Xeon).", "r²SCAN optical spectrum in VASP, 4 runs (100 atoms): 716 to 925 s each on 16 vCPUs (AMD EPYC).", "r²SCAN response to a field in VASP, with no result, 3 runs: 123 to 6,366 s each on 16 vCPUs (AMD EPYC)."]}